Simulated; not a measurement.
{"formula": "Li5InSe4", "space_group": "Pmmn", "property": "relaxed structure and formation energy", "method": {"name": "r²SCAN", "program": "dft", "known_error": "On compounds other than oxides and halides in our tests, it missed measured formation enthalpies by 0.06 eV per atom and volumes by 1.6% on average. Its competing phases and elements may have used any of our builds. Put on one zero, their energies agreed within 0.13 meV per atom in nine of ten, but about one magnetic run in fifty ended in another state."}, "notes": ["A learned potential took the relaxation's first steps, and DFT finished it. No distortion of lower symmetry was looked for, except any that an order of spins or orbitals brings, so the crystal may be unstable against one.", "The hull is built from a list of measured and predicted phases of these elements, in the same method. Most of those were relaxed by a learned potential and then loosely by DFT, which in a few left the potential's cell as it was.", "A label such as Li1 counts that element's sites, in the structure's order.", "The formation energy is relative to bcc Li, tetragonal In and trigonal Se.", "Our list of phases has no other structure of this formula, so none was compared.", "The gap in r²SCAN is typically 20 to 30% too narrow, by our tests."], "values": {"formation_energy_eV_per_atom": -1.249, "energy_above_hull_meV_per_atom": 29, "cohesive_energy_eV_per_atom": 3.29, "band_gap_eV": 2.79, "gap_is_direct": true, "least_direct_gap_eV": 2.79, "density_g_per_cm3": 3.48, "volume_Å3_per_atom": 22.19, "magnetic_order": "none", "dimensions_of_bonding": 3, "is_polar": false, "nearest_neighbours_Å": {"Li–Se": 2.52, "In–Se": 2.57}, "neighbours": {"Li1": "4 Se (2 at 2.52 and 2 at 2.54 Å) [LiSe₄ tetrahedron, angles 105 to 113°]", "Li2": "4 Se at 2.57 to 2.79 Å [LiSe₄ tetrahedron, angles 99 to 125°]", "In": "4 Se (2 at 2.57 and 2 at 2.59 Å) [InSe₄ tetrahedron, angles 107 to 116°]", "Se1": "5 Li (1 at 2.54, 2 at 2.60 and 2 at 2.64 Å) and 1 In at 2.59 Å", "Se2": "5 Li (1 at 2.52, 2 at 2.57 and 2 at 2.79 Å) and 1 In at 2.57 Å"}, "shortest_distances_of_other_pairs_Å": {"Li–Li": 3.14, "Li–In": 3.29}, "lowest_mixture_of_other_formulas": [{"formula": "Li2Se", "space_group": "Fm-3m", "share_of_atoms": 0.6, "formation_energy_eV_per_atom": -1.429, "structure_is_from": "the Materials Project"}, {"formula": "LiInSe2", "space_group": "I-42d", "share_of_atoms": 0.4, "formation_energy_eV_per_atom": -1.051, "structure_is_from": "the Materials Project"}], "energy_above_that_mixture_meV_per_atom": 29}, "structure": {"origin_choice": 2, "cell": {"a": 8.377, "b": 8.601, "c": 6.16}, "sites": [["Li", "2a", 0.25, 0.25, 0.213], ["Li", "8g", 0.0113, 0.5359, 0.2495], ["In", "2b", 0.25, 0.75, 0.7592], ["Se", "4e", 0.25, 0.0028, 0.9865], ["Se", "4f", 0.0106, 0.25, 0.4618]], "relaxed_in": "r²SCAN", "before_relaxation": {"source": "a calculated one from the Alexandria database", "space_group": "Pmmn", "origin_choice": 2, "cell": {"a": 8.41, "b": 8.674, "c": 6.205}, "sites": [["Li", "2a", 0.25, 0.25, 0.2125], ["Li", "8g", 0.0117, 0.535, 0.2504], ["In", "2b", 0.25, 0.75, 0.761], ["Se", "4e", 0.25, 0.004, 0.9862], ["Se", "4f", 0.0114, 0.25, 0.4624]]}}, "notes_on_the_results": {"notes": ["Through its 4 Se, Li1 shares edges with 4 Li, and corners with 8 Li (Li–Se–Li 102 to 119°) and 4 In. Through its 4 Se, Li2 shares edges with 3 Li and 1 In, and corners with 10 Li (Li–Se–Li 92 to 174°) and 2 In. Through its 4 Se, In shares edges with 4 Li, and corners with 12 Li.", "The relaxed crystal is itself among the listed phases, one from Alexandria.", "No moments survive from a start with parallel spins.", "The band gap is direct, at Γ."]}, "run_times": {"relaxation_and_ground_state": ["The learned potential PET-MAD, first guess at the structure, which DFT may not use (20 atoms): 11 s on 4 vCPUs (AMD EPYC).", "r²SCAN single point, 2 runs (20 atoms): 17 s (24 k-points, spin-polarised) and 30 s (90 k-points) on 4 vCPUs (Intel Xeon).", "r²SCAN relaxation (20 atoms, 24 k-points, 5 steps): 14 s on 4 vCPUs (Intel Xeon 6975P-C).", "r²SCAN single point with band energies, 2 runs (20 atoms, 24 k-points): 12 s (bands at 4 k-points) and 41 s (bands at 57 k-points) on 4 vCPUs.", "Together these used 8.3 vCPU-minutes."]}}